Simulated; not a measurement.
{"material": "amorphous CaHfO₃ on Si", "family": "amorphous insulators on silicon, germanium and other cubic channels", "design": {"channel": "Si", "host": "Hf", "guest": "Ca", "share": 0.5, "nitrogen": 0}, "what": "one cell of amorphous CaHfO₃", "formula": "Ca21Hf21O63", "method": "Quenched from the melt with the learned potential PET-MAD, which also gave the vibrations, and relaxed with its cell in r²SCAN (our DFT code). The gap with vibrations is from one snapshot, so its difference from the gap at rest is noisy. A gap is at Γ. It passes over one filled level for every 20 anions, and up to as many empty ones that are spread over fewer than ten atoms. The optical permittivity is from r²SCAN in VASP.", "check_against_measurements": {"summary": "This method failed its check, against internal photoemission from one group on 12 channels and photoemission from seven groups on silicon. Between channels, a change in the insulator's conduction edge over the channel's valence edge was 0.68 eV off (root mean square), where 0.5 was allowed and predicting no change gives 0.70. A change of insulator was 0.69 eV off for electrons, against 0.64, and 0.87 for holes, against 0.92. Without silica, both were about twice as far off as predicting no change. Against internal photoemission, the conduction edges of insulators other than silica lay 0.5 eV too low on silicon, on average, and 0.5 eV too high on germanium. Barriers for holes were 0.7 eV too high on average, and Al₂O₃'s and HfO₂'s on silicon 0.9 to 2.3 eV too high. Nine of the alloy channels weren't compared, SiGe among them. The channel's gap, which the barrier for electrons subtracts, is unchecked, as are the density, the permittivity and the bonds.", "properties": {}}, "caveats": ["By our own rule, a cell is partly crystallised if its cations' strongest Bragg peak is over half a perfect crystal's. Glassy ones have 0.15 to 0.4 of it, and some lie between.", "The hybrid's gaps of these glasses can miss those of real films by about 2 eV either way. Silica's is 9.9 eV against a measured 8.9 (Afanas'ev and Stesmans, 2000)."], "quench_ps": 14.7, "partly_crystallised": false, "density_g_cm3": 5.972, "optical_permittivity_zz": 3.54, "gap_ev": {"r2scan": 4.095, "hse06": 5.082, "dielectric_dependent_pbe0": 6.113, "dielectric_dependent_pbe0_with_vibrations": 6.011}, "cations": {"Ca": {"anions_around": 5.857, "median_bond_angstrom": 2.369}, "Hf": {"anions_around": 5.905, "median_bond_angstrom": 2.083}}, "largest_force_left_ev_angstrom": 0.024, "structure_from_learned_potential": {"lattice_angstrom": [[11.652, 0.0, 0.0], [0.0, 11.652, 0.0], [0.0, 0.0, 11.652]], "sites_fractional": [["Ca", 0.3728, 0.6911, 0.588], ["O", 0.0177, 0.6596, 0.5299], ["O", 0.4233, 0.852, 0.7132], ["Ca", 0.2453, 0.2443, 0.8002], ["Hf", 0.68, 0.9785, 0.9324], ["O", 0.5837, 0.7231, 0.2509], ["O", 0.0221, 0.8746, 0.4146], ["Hf", 0.9747, 0.6236, 0.1103], ["O", 0.0027, 0.2714, 0.4868], ["O", 0.126, 0.5601, 0.0146], ["O", 0.5057, 0.9238, 0.919], ["O", 0.4976, 0.0529, 0.5906], ["O", 0.5272, 0.5768, 0.5186], ["O", 0.2259, 0.8, 0.5036], ["Hf", 0.6143, 0.6852, 0.4147], ["Ca", 0.7345, 0.4692, 0.1958], ["Hf", 0.5549, 0.9825, 0.4324], ["O", 0.2422, 0.5331, 0.5328], ["Ca", 0.7229, 0.2753, 0.8065], ["Hf", 0.7975, 0.0298, 0.6624], ["O", 0.1607, 0.3226, 0.9732], ["Ca", 0.5542, 0.2358, 0.556], ["Ca", 0.1613, 0.6365, 0.3873], ["Hf", 0.432, 0.7582, 0.867], ["O", 0.1467, 0.0599, 0.2034], ["O", 0.1923, 0.293, 0.6154], ["O", 0.8236, 0.0808, 0.843], ["Hf", 0.7235, 0.1053, 0.2458], ["O", 0.1731, 0.0873, 0.9371], ["O", 0.4046, 0.6984, 0.0293], ["O", 0.5844, 0.6822, 0.8295], ["O", 0.6578, 0.9575, 0.7476], ["Ca", 0.7293, 0.6803, 0.9537], ["Ca", 0.536, 0.2206, 0.0252], ["O", 0.9293, 0.6575, 0.9214], ["Hf", 0.0287, 0.4238, 0.9316], ["O", 0.9836, 0.1542, 0.0633], ["O", 0.2561, 0.8204, 0.9139], ["O", 0.1018, 0.7797, 0.7505], ["Hf", 0.3231, 0.3887, 0.5733], ["Ca", 0.1799, 0.6262, 0.8274], ["O", 0.0764, 0.4737, 0.7803], ["Ca", 0.0452, 0.4448, 0.5927], ["Ca", 0.011, 0.9576, 0.11], ["Hf", 0.6863, 0.489, 0.5603], ["Hf", 0.1879, 0.9514, 0.8239], ["O", 0.8049, 0.6653, 0.1321], ["Ca", 0.3142, 0.9799, 0.5622], ["O", 0.2427, 0.6108, 0.2162], ["O", 0.5334, 0.8157, 0.4935], ["Hf", 0.4869, 0.0175, 0.7623], ["Hf", 0.0673, 0.8247, 0.5801], ["Ca", 0.6466, 0.7864, 0.668], ["Ca", 0.811, 0.2648, 0.4581], ["O", 0.3593, 0.2024, 0.1082], ["O", 0.6505, 0.369, 0.9883], ["O", 0.3628, 0.6249, 0.7773], ["O", 0.7924, 0.8511, 0.8908], ["O", 0.3951, 0.9999, 0.3777], ["O", 0.7279, 0.9571, 0.5168], ["O", 0.1837, 0.1006, 0.4472], ["O", 0.9196, 0.456, 0.0734], ["O", 0.8621, 0.4728, 0.5234], ["O", 0.8484, 0.9398, 0.2202], ["O", 0.0664, 0.7713, 0.1067], ["O", 0.6277, 0.947, 0.2726], ["O", 0.6192, 0.1384, 0.3802], ["O", 0.651, 0.3613, 0.4673], ["Hf", 0.0815, 0.1498, 0.5749], ["O", 0.7373, 0.6654, 0.5519], ["O", 0.2951, 0.8531, 0.1852], ["Hf", 0.8764, 0.6235, 0.4317], ["Hf", 0.9436, 0.8051, 0.8313], ["O", 0.8647, 0.1069, 0.3467], ["O", 0.0665, 0.1661, 0.7495], ["Hf", 0.2419, 0.7295, 0.0945], ["O", 0.0188, 0.9467, 0.897], ["O", 0.319, 0.0603, 0.766], ["O", 0.7918, 0.7792, 0.3733], ["O", 0.1421, 0.972, 0.6512], ["O", 0.6906, 0.0991, 0.0691], ["O", 0.9781, 0.6003, 0.2884], ["O", 0.8975, 0.8508, 0.6712], ["Ca", 0.4798, 0.8575, 0.1433], ["Ca", 0.2078, 0.9309, 0.3339], ["O", 0.6603, 0.851, 0.0566], ["O", 0.7592, 0.2756, 0.2314], ["Hf", 0.7326, 0.8081, 0.2044], ["O", 0.9144, 0.2991, 0.8834], ["Ca", 0.3313, 0.1829, 0.3239], ["O", 0.1741, 0.2949, 0.2212], ["Ca", 0.8199, 0.2782, 0.0532], ["Ca", 0.511, 0.4905, 0.814], ["Hf", 0.192, 0.1791, 0.0879], ["Ca", 0.04, 0.1949, 0.3091], ["O", 0.7422, 0.1845, 0.6323], ["O", 0.3957, 0.299, 0.456], ["O", 0.9367, 0.0448, 0.5537], ["O", 0.4008, 0.3565, 0.721], ["Ca", 0.2405, 0.4443, 0.1296], ["O", 0.7252, 0.5572, 0.3591], ["O", 0.5728, 0.1367, 0.8568], ["Hf", 0.9829, 0.1327, 0.8915], ["Hf", 0.8687, 0.9445, 0.4086], ["O", 0.6574, 0.4288, 0.7132]]}, "structure_after_r2scan": {"lattice_angstrom": [[12.202, -0.524, 0.205], [-0.524, 11.23, -0.154], [0.205, -0.154, 11.388]], "sites_fractional": [["Ca", 0.3679, 0.7266, 0.5605], ["O", 0.0132, 0.6626, 0.51], ["O", 0.3703, 0.882, 0.7321], ["Ca", 0.2509, 0.2652, 0.7708], ["Hf", 0.6666, 0.9341, 0.9558], ["O", 0.5889, 0.6744, 0.2913], ["O", 0.0356, 0.9416, 0.4582], ["Hf", 0.9695, 0.6264, 0.1018], ["O", 0.0216, 0.2488, 0.4487], ["O", 0.1191, 0.578, 0.0165], ["O", 0.499, 0.9344, 0.9292], ["O", 0.5149, 0.0611, 0.5984], ["O", 0.4519, 0.5623, 0.5095], ["O", 0.2139, 0.7995, 0.4791], ["Hf", 0.6063, 0.6093, 0.4514], ["Ca", 0.7629, 0.441, 0.1893], ["Hf", 0.5777, 0.9488, 0.4656], ["O", 0.2202, 0.5233, 0.5063], ["Ca", 0.7007, 0.3164, 0.856], ["Hf", 0.7661, 0.089, 0.6903], ["O", 0.1716, 0.3384, 0.9482], ["Ca", 0.548, 0.2478, 0.5181], ["Ca", 0.1505, 0.6224, 0.3693], ["Hf", 0.4192, 0.7622, 0.8662], ["O", 0.1342, 0.0792, 0.1929], ["O", 0.206, 0.2879, 0.5756], ["O", 0.8203, 0.0877, 0.8549], ["Hf", 0.7343, 0.0671, 0.249], ["O", 0.1672, 0.0914, 0.9119], ["O", 0.3566, 0.6601, 0.9987], ["O", 0.5662, 0.7049, 0.827], ["O", 0.6455, 0.974, 0.7717], ["Ca", 0.7127, 0.6436, 0.944], ["Ca", 0.5265, 0.1992, 0.0499], ["O", 0.9319, 0.6717, 0.9296], ["Hf", 0.0345, 0.4209, 0.9262], ["O", 0.9968, 0.1666, 0.0451], ["O", 0.2457, 0.8276, 0.9241], ["O", 0.0995, 0.7881, 0.75], ["Hf", 0.3361, 0.4117, 0.5323], ["Ca", 0.1837, 0.6397, 0.8232], ["O", 0.0705, 0.486, 0.7727], ["Ca", 0.0643, 0.4246, 0.5825], ["Ca", 0.9956, 0.9582, 0.1022], ["Hf", 0.7491, 0.4611, 0.6257], ["Hf", 0.2182, 0.9556, 0.8081], ["O", 0.801, 0.6466, 0.1294], ["Ca", 0.3279, 0.0055, 0.5538], ["O", 0.2688, 0.6394, 0.2176], ["O", 0.5758, 0.7733, 0.5291], ["Hf", 0.4876, 0.0406, 0.7781], ["Hf", 0.0798, 0.8206, 0.5764], ["Ca", 0.6924, 0.7919, 0.6841], ["Ca", 0.8385, 0.2373, 0.457], ["O", 0.3474, 0.2168, 0.0983], ["O", 0.6702, 0.3432, 0.0445], ["O", 0.356, 0.6432, 0.746], ["O", 0.7761, 0.8239, 0.868], ["O", 0.426, 0.8984, 0.4223], ["O", 0.7254, 0.9591, 0.5603], ["O", 0.2211, 0.0922, 0.4367], ["O", 0.9246, 0.4486, 0.0664], ["O", 0.883, 0.4452, 0.5197], ["O", 0.8146, 0.9284, 0.1552], ["O", 0.0719, 0.783, 0.1464], ["O", 0.6329, 0.913, 0.2968], ["O", 0.6444, 0.1229, 0.3953], ["O", 0.6096, 0.4384, 0.554], ["Hf", 0.0955, 0.139, 0.55], ["O", 0.7476, 0.631, 0.5696], ["O", 0.309, 0.8823, 0.1765], ["Hf", 0.8753, 0.6082, 0.4216], ["Hf", 0.9357, 0.8052, 0.8198], ["O", 0.8633, 0.0505, 0.3541], ["O", 0.0709, 0.1925, 0.7253], ["Hf", 0.2327, 0.7528, 0.0914], ["O", 0.9931, 0.9501, 0.898], ["O", 0.3342, 0.0946, 0.764], ["O", 0.8238, 0.7773, 0.3757], ["O", 0.1555, 0.9864, 0.6493], ["O", 0.6726, 0.0764, 0.0766], ["O", 0.9691, 0.5788, 0.2785], ["O", 0.9062, 0.8374, 0.6447], ["Ca", 0.45, 0.7932, 0.2438], ["Ca", 0.1834, 0.9351, 0.3163], ["O", 0.6327, 0.796, 0.066], ["O", 0.8143, 0.2401, 0.2398], ["Hf", 0.7225, 0.777, 0.2139], ["O", 0.9166, 0.2973, 0.8736], ["Ca", 0.2861, 0.2213, 0.3017], ["O", 0.1691, 0.3265, 0.1927], ["Ca", 0.823, 0.2331, 0.0423], ["Ca", 0.5052, 0.5312, 0.7234], ["Hf", 0.1898, 0.1936, 0.0644], ["Ca", 0.0099, 0.228, 0.2531], ["O", 0.7353, 0.2575, 0.6481], ["O", 0.4094, 0.309, 0.4166], ["O", 0.9058, 0.0872, 0.5944], ["O", 0.3951, 0.3737, 0.6842], ["Ca", 0.2646, 0.4798, 0.0943], ["O", 0.7325, 0.5235, 0.3624], ["O", 0.5508, 0.1879, 0.8549], ["Hf", 0.9911, 0.1325, 0.867], ["Hf", 0.8724, 0.9302, 0.4756], ["O", 0.7021, 0.4981, 0.7896]]}, "run_times": ["r²SCAN and HSE06 on the channel's crystal in our DFT code (8 atoms): 26 s on 16 vCPUs (Intel Xeon).", "melt, quench and vibrations of the glass with PET-MAD, 6 runs (105 atoms): 2,150 to 2,675 s each on 4 vCPUs (AMD EPYC).", "r²SCAN relaxation of the glass in our DFT code, 6 runs (105 atoms): 153 to 1,442 s each on 16 vCPUs (AMD EPYC, Intel Xeon).", "levels of the glass in our DFT code, once with HSE06 and twice with dielectric-dependent PBE0, 6 runs (105 atoms): 426 to 1,017 s each on 16 vCPUs (AMD EPYC, Intel Xeon).", "melt and quench of the insulator on the channel with PET-MAD, 10 runs (219 atoms): 526 to 1,757 s each on 16 vCPUs (AMD EPYC, Intel Xeon).", "r²SCAN relaxation of the stack in our DFT code, 10 runs (219 atoms): 156 to 546 s each on 16 vCPUs (AMD EPYC, Intel Xeon)."]}